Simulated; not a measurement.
{"formula": "Hf3TiIn4", "space_group": "Pmna", "property": "electric field gradients and quadrupole couplings", "method": {"name": "r²SCAN", "program": "dft", "known_error": "In our tests on 74 crystals, none a known magnet or with a U, 83 quadrupole couplings lay typically 10% from the measured ones, but small ones can be far off, and in four salts with nearly degenerate d orbitals Fe's Mössbauer splittings were mostly 1.6 to 3 times too large."}, "notes": ["The gradients are for atoms at rest. Vzz is the tensor's principal value of largest size. A coupling is the size of eQVzz/h, for the isotope's tabulated quadrupole moment Q (Stone, IAEA, INDC(NDS)-0833, 2021). A site's number counts its element's sites in the structure's order.", "Spin–orbit coupling is left out, which can move the gradients at and beside Hf and In. In our tests it moved some heavy elements' by next to nothing, and Bi's in Bi₂Se₃ by over half.", "The gradients are those of the magnetic state, whose order, uneven filling of the orbitals or slight distortion can give a site a gradient or an asymmetry that the structure's symmetry forbids. Where it makes a site's atoms differ, the largest is given. An NQR line leaves out the hyperfine field of that order, which would split it.", "The remaining notes are on the crystal's structure and ground state.", "r²SCAN can give a metal moments that are too large, or that the real one lacks, and can choose the wrong order."], "caution": "Some of these results are doubtful; see the notes after them.", "values": {"sites": {"Hf1": {"Vzz_1e21_V_per_m2": 14.3, "asymmetry": 0.59, "isotope": "177Hf", "quadrupole_coupling_size_MHz": 1165, "highest_NQR_line_MHz": 240}, "Hf2": {"Vzz_1e21_V_per_m2": -14.2, "asymmetry": 0.48, "isotope": "177Hf", "quadrupole_coupling_size_MHz": 1157, "highest_NQR_line_MHz": 242}, "Ti": {"Vzz_1e21_V_per_m2": -3.37, "asymmetry": 0.95, "isotope": "49Ti", "quadrupole_coupling_size_MHz": 20.1, "highest_NQR_line_MHz": 3.89}, "In1": {"Vzz_1e21_V_per_m2": -15.3, "asymmetry": 0.64, "Vzz_axis": "at 49° to its shortest bond (to Hf)", "isotope": "115In", "quadrupole_coupling_size_MHz": 285, "highest_NQR_line_MHz": 45.9}, "In2": {"Vzz_1e21_V_per_m2": 12.9, "asymmetry": 0.86, "Vzz_axis": "at 48° to its shortest bond (to In)", "isotope": "115In", "quadrupole_coupling_size_MHz": 240, "highest_NQR_line_MHz": 37.5}, "In3": {"Vzz_1e21_V_per_m2": 15.4, "asymmetry": 0.76, "Vzz_axis": "at 90° to its shortest bond (to Hf)", "isotope": "115In", "quadrupole_coupling_size_MHz": 287, "highest_NQR_line_MHz": 45.5}}}, "structure": {"cell": {"a": 8.763, "b": 6.234, "c": 6.233}, "sites": [["Hf", "2a", 0, 0, 0], ["Hf", "4g", 0.25, 0.2521, 0.25], ["Ti", "2d", 0, 0.5, 0], ["In", "2b", 0.5, 0, 0], ["In", "2c", 0.5, 0.5, 0], ["In", "4g", 0.25, 0.7488, 0.25]], "relaxed_in": "r²SCAN", "starting_structure": "a calculated one from the Alexandria database"}, "ground_state": {"method": "r²SCAN", "program": "dft", "energy_above_hull_meV_per_atom": 83, "magnetic_order": "antiferromagnetic"}, "notes_on_the_results": {"notes": ["By Löwdin's projections, In1's p orbital along the axis of Vzz holds 0.90 electrons, and the two across it 0.65 each on average; In2's p orbital along the axis of Vzz holds 0.60 electrons, and the two across it 0.82 each on average; In3's p orbital along the axis of Vzz holds 0.64 electrons, and the two across it 0.91 each on average. These counts move charge from anions to cations, so they compare only between sites with like neighbours, and to about 0.03 electron. In our tests such counts followed large changes of a gradient, but not always those of about 10%.", "At Hf1, Hf2 and Ti, a coarser mesh of k-points may change the gradient by up to a quarter, or by 0.04 × 10²¹ V/m² where it is small.", "Where the asymmetry is near 1, Vzz's sign and axis say little.", "The remaining notes are on the crystal's structure and ground state.", "Against the structure on which the magnetic orders were first compared, the lowest one's relaxation strains the crystal by up to 1.4%."]}, "run_times": {"this_property": ["r²SCAN single point with electric field gradients, 2 runs (32 atoms, spin-polarised): 4.4 min (90 k-points) and 9.4 min (144 k-points) on 16 vCPUs (Intel Xeon).", "r²SCAN single point (32 atoms, 140 k-points, spin-polarised): 7.6 min on 16 vCPUs (Intel Xeon).", "Together these used 5.7 vCPU-hours."]}}